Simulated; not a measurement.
{"formula": "Na2CuP2O7", "space_group": "P2_1/c", "property": "magnetic ordering temperature, exchange couplings and magnons", "method": {"name": "r²SCAN+U (U = 3 eV on Cu) fit to collinear orders' energies, with a classical Monte Carlo", "program": "The DFT code and UppASD 6.0.2", "known_error": "Our tests had too few crystals with such spins to give its error."}, "notes": ["These values belong to the calculated collinear order, which may well not be the real one, and another order would have others.", "The couplings are from the energies of collinear orders, with the relaxed crystal held. 14 runs were made, in cells of up to 96 atoms. The k-meshes have 12 to 16 points.", "Without a U, this fit gave KCuF₃ five times its measured temperature, so with spins on Cu its temperatures may be far too high.", "The model leaves out anisotropy, which can hold a collinear order against a small gain.", "The Curie–Weiss temperature is much rougher than an ordering temperature, and can have the wrong sign where couplings compete.", "A coupling's neighbours are the number of such pairs that an atom of its first site has, on average.", "With the same couplings, quantum spins S would have mean-field and Curie–Weiss temperatures (S + 1)/S times as large as these classical ones.", "With a U the couplings and magnons may still be too strong. Classical spins order too low, which can hide that in the temperature.", "The remaining notes are on the crystal's structure and ground state.", "In our tests on ten oxides and oxychlorides of divalent Cu, the gap in r²SCAN with a U missed measured ones by 0.4 eV on average, and was from 1.0 too narrow to 0.4 too wide.", "r²SCAN+U can choose the wrong magnetic order, or give one to a crystal that really has none."], "caution": "Some of these results are doubtful; see the notes after them.", "structure": {"cell": {"a": 5.092, "b": 13.436, "c": 9.953, "beta": 117.87}, "sites": [["Na", "4e", 0.0801, 0.2087, 0.3472], ["Na", "4e", 0.4133, 0.1118, 0.1316], ["Cu", "4e", 0.446, 0.1584, 0.7429], ["P", "4e", 0.0213, 0.5365, 0.7268], ["P", "4e", 0.2286, 0.6802, 0.9564], ["O", "4e", 0.0853, 0.5679, 0.2876], ["O", "4e", 0.0782, 0.2241, 0.5851], ["O", "4e", 0.1742, 0.5646, 0.9079], ["O", "4e", 0.2277, 0.1148, 0.8513], ["O", "4e", 0.2626, 0.5512, 0.6775], ["O", "4e", 0.3555, 0.7261, 0.858], ["O", "4e", 0.4363, 0.6865, 0.1239]], "relaxed_in": "r²SCAN+U (U = 3 eV on Cu)", "starting_structure": "a measured one from the Crystallography Open Database"}, "values": {"curie_temperature_K": null, "mean_field_temperature_K": null, "curie_weiss_temperature_K": -0.64, "model_keeps_the_order": false, "magnon_bandwidth_meV": null, "mean_spins_with_what_they_induce_μB": {"Cu": 1.0}, "chief_couplings": [{"pair": "Cu–Cu", "distance_Å": 5.09, "neighbours": 2, "J_meV": -0.09}, {"pair": "Cu–Cu", "distance_Å": 5.55, "neighbours": 2, "J_meV": 0.01}, {"pair": "Cu–Cu", "distance_Å": 5.75, "neighbours": 2, "J_meV": 0.0}, {"pair": "Cu–Cu", "distance_Å": 6.45, "neighbours": 1, "J_meV": -0.01}, {"pair": "Cu–Cu", "distance_Å": 6.48, "neighbours": 1, "J_meV": -0.01}]}, "ground_state": {"method": "r²SCAN+U", "program": "dft", "energy_above_hull_meV_per_atom": 0, "magnetic_order": "ferromagnetic", "kind_of_order_is_decided_in_this_method": false}, "notes_on_the_results": {"notes": ["They are fitted to E = −Σ J e·e over pairs of unit vectors, so a positive J favours parallel spins. There are 7 couplings, out to 6.7 Å, which take in those of longer bonds. Of the couplings, 2 are too small to tell from none, and taken as none. The fit misses the energies by 0.00 meV per spin, where those energies span 0.20 meV per spin. One of the orders lies 0.18 meV per spin below the calculated order.", "All of one atom's couplings add up to: Cu −0.16 meV.", "Cooled in UppASD, the model ends in a spiral with a period of about 8.0 Å, 0.18 meV per spin below this order. In that state the Cu–Cu pairs at 5.09 Å that are parallel in this order have a mean cosine of −1.00, and the Cu–Cu pairs at 6.48 Å that are parallel in this order have a mean cosine of −0.84.", "In a classical Monte Carlo (UppASD) the cooled state orders at 0.25 K, against 0.74 K in mean field. Since that state isn't the collinear order that was calculated, neither of its temperatures is given as a value.", "The remaining notes are on the crystal's structure and ground state.", "The magnetic order is undecided, since the lowest states are too close to rank with confidence.", "The gap depends on the order: in r²SCAN+U and on the same k-points, another state, with opposed spins and no net moment, has a gap that is 0.13 eV wider."]}, "run_times": {"this_property": ["r²SCAN+U single point, 14 runs (spin-polarised): from 24 s (48 atoms, 16 k-points) to 88 s (96 atoms, 12 k-points) on 16 vCPUs, summing to 12 min.", "UppASD, classical Heisenberg Monte Carlo temperature scan with the model's ground state (4 spins and 16 couplings per cell, supercells of some thousands of spins): 33 s on 16 vCPUs (Intel Xeon).", "Together these used 3.4 vCPU-hours."]}}